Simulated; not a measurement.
{"property": "energy of a planar fault", "host": "InP", "host_structure": "zinc-blende", "fault": "antiphase boundary on (1 1 0)", "series": ["The antiphase boundary on (1 1 0) in zinc-blende crystals", "Planar faults in zinc-blende InP"], "definition": "The energy is the excess over the perfect crystal, for each unit of the fault's area. The two elements change places across the boundary, so that as built like atoms bond, as many of each. As it relaxed, its two sides moved 0.7 Å sideways from the ideal structure's.", "method": "r²SCAN, with plane waves and PAW, in a periodic cell of 56 atoms with no vacuum, and two boundaries in its 58 Å. The learned potential PET-MAD relaxed 4 shaken starts, and 4 in cells doubled in the plane. r²SCAN relaxed the ideal structure, the potential's lowest and a shake of the best, with the atoms and the cell's third vector free. No atom was added or removed. The plane waves faded out smoothly about a cutoff of 360 eV, with Gaussian smearing of 0.01 eV, and energies are taken to zero width. It was relaxed on 7×5×1 k-points, and its energy is on 11×8×1. The DFT code's search for lower electronic states ran on each final structure, and included magnetic ones. HSE06, PBEsol and LDA repeated it as single points on r²SCAN's structures, at 300, 300 and 300 eV. The structures were scaled by 0.995 for PBEsol and 0.987 for LDA, which brings the pure host to that functional's own volume. HSE06 took the coarser mesh, and its energies add r²SCAN's change from that to the finer one. TASK gave band edges alone. There is no spin–orbit coupling, and no vibration or temperature. Neighbours are listed out to 3.12 Å, or to 1.22 times the nearest one's distance if that is more.", "known_errors": "Boundaries of this sort haven't been checked against measurements. Cells half as long again moved 14 faults' energies by 1.2 mJ/m² (0.5%) on average, and at most by 9 (2.5%). A search with about three times the starts changed none of 19 boundaries drawn at random.", "fault_energy_mJ_per_m2": {"r2SCAN": 474, "HSE06": 469, "PBEsol": 387, "LDA": 381}, "agreement": "The methods agree on the sign. They span 93, or 22% of their mean size.", "band_edges": {"about": "These are one-electron levels of the repeated cell, with no exciton. Each shift is from the perfect crystal's edge, aligned by the atoms' potentials midway between faults, and a narrowing over the gap means that the bands overlap. r²SCAN looked for the edges at the crystal's valleys and along lines of the plane's zone, and the other functionals took its best k-points, which are in the cell's first two reciprocal vectors. A share is a level's within 4 Å of a fault's middle, where 29% of the atoms lie. A level that the fault binds weakly or repels depends on the faults' spacing. A shift away from the gap comes from the repetition, and a lone fault has none. Against 12 measured falls of an exciton's energy at stacking faults, HSE06's narrowing had a median error of 23% (0.03 eV). It was within 15% for six of seven faults in 4H-SiC and 78% too large for the (4,1) fault, and 31 to 52% too small in GaN, ZnO and GaAs. Other boundaries' levels weren't checked. Cells half as long again moved five narrowings by 0.02 eV (14%) on average, and more than doubled 3C-SiC's, which is polar.", "HSE06": {"perfect_gap_eV": 1.35, "narrowing_eV": 0.422, "last_filled_level": {"shift_eV": 0.42, "share_near_a_fault": 0.61, "k_in_the_plane": [0.0, 0.0]}, "first_empty_level": {"shift_eV": -0.002, "share_near_a_fault": 0.25, "k_in_the_plane": [0.0, 0.0]}}, "r2SCAN": {"perfect_gap_eV": 1.03, "narrowing_eV": 0.399, "last_filled_level": {"shift_eV": 0.389, "share_near_a_fault": 0.59, "k_in_the_plane": [0.0, 0.0]}, "first_empty_level": {"shift_eV": -0.01, "share_near_a_fault": 0.26, "k_in_the_plane": [0.0, 0.0]}}, "TASK": {"perfect_gap_eV": 1.811, "narrowing_eV": 0.541, "last_filled_level": {"shift_eV": 0.503, "share_near_a_fault": 0.65, "k_in_the_plane": [0.0, 0.0]}, "first_empty_level": {"shift_eV": -0.038, "share_near_a_fault": 0.28, "k_in_the_plane": [0.0, 0.0]}}, "agreement_on_the_narrowing": "The methods agree on the sign. They span 0.142, or 31% of their mean size."}, "at_the_fault_r2SCAN": {"energy_for_each_cell_of_the_plane_meV": 729.2, "area_of_that_cell_ang2": 24.67, "on_the_coarser_mesh_mJ_per_m2": 473, "expansion_along_the_normal_ang": 0.01, "nearest_inequivalent_atoms": [{"element": "In", "height_ang": -5.27, "neighbours_ang": "1 P at 2.542, 1 P at 2.548, 2 P at 2.558", "bader_charge_e": 0.97}, {"element": "P", "height_ang": -5.18, "neighbours_ang": "2 In at 2.558, 1 In at 2.568, 1 In at 2.575", "bader_charge_e": -0.97}, {"element": "P", "height_ang": -3.19, "neighbours_ang": "1 In at 2.542, 3 In at 2.553", "bader_charge_e": -0.98}, {"element": "In", "height_ang": -3.09, "neighbours_ang": "2 P at 2.554, 1 P at 2.575, 1 P at 2.618", "bader_charge_e": 0.97}, {"element": "In", "height_ang": -1.01, "neighbours_ang": "1 P at 2.551, 2 P at 2.593, 1 In at 2.749", "bader_charge_e": 0.67}, {"element": "P", "height_ang": -1.0, "neighbours_ang": "1 P at 2.220, 2 In at 2.593, 1 In at 2.618", "bader_charge_e": -0.66}]}, "starts_on_the_coarser_mesh_r2SCAN": [{"start": "the ideal structure", "atoms": 56, "energy_mJ_per_m2": 473, "sideways_move_from_the_ideal_ang": 0.66, "ended": "as the one given"}, {"start": "the potential's lowest", "atoms": 56, "energy_mJ_per_m2": 473, "sideways_move_from_the_ideal_ang": 0.66}, {"start": "a shake of the best", "atoms": 56, "energy_mJ_per_m2": 473, "sideways_move_from_the_ideal_ang": 0.66}], "perfect_crystal_r2SCAN": {"space_group": "F-43m (216)", "unstrained_cell_to_which_the_indices_refer": {"a_ang": 5.907, "b_ang": 5.907, "c_ang": 5.907, "alpha": 90.0, "beta": 90.0, "gamma": 90.0}, "bulk_modulus_at_fixed_shape_and_sites_GPa": 68, "unstrained_gap_eV": 1.03, "atoms": [{"element": "In", "neighbours_ang": "4 P at 2.558", "bader_charge_e": 0.98}, {"element": "P", "neighbours_ang": "4 In at 2.558", "bader_charge_e": -0.98}]}, "structure_r2SCAN": {"space_group": "Pnnm (58)", "cell_ang": [[4.177, 0.0, 0.0], [0.0, 5.907, 0.0], [0.0, 0.0, 58.495]], "atoms_ang": ["In 2.088 3.286 1.026", "P 0.000 4.762 1.043", "In 0.000 0.331 3.134", "P 2.088 1.808 3.113", "In 2.088 3.286 5.195", "P 0.000 4.764 5.227", "In 0.000 0.330 7.326", "P 2.088 1.806 7.276", "In 2.088 3.289 9.348", "P 0.000 4.764 9.429", "In 0.000 0.350 11.528", "P 2.088 1.817 11.421", "In 2.088 3.143 13.600", "P 0.000 4.680 13.617", "P 0.000 -0.250 15.611", "In 2.088 1.287 15.628", "P 2.088 2.614 17.807", "In 0.000 4.080 17.700", "P 0.000 -0.334 19.799", "In 2.088 1.141 19.880", "P 2.088 2.624 21.952", "In 0.000 4.100 21.902", "P 0.000 -0.333 24.001", "In 2.088 1.144 24.033", "P 2.088 2.623 26.115", "In 0.000 4.099 26.094", "P 0.000 -0.332 28.185", "In 2.088 1.144 28.202", "P 2.088 2.621 30.290", "In 0.000 4.098 30.273", "P 0.000 -0.331 32.360", "In 2.088 1.145 32.382", "P 2.088 2.620 34.474", "In 0.000 4.097 34.443", "P 0.000 -0.329 36.523", "In 2.088 1.146 36.573", "P 2.088 2.619 38.677", "In 0.000 4.094 38.596", "P 0.000 -0.340 40.668", "In 2.088 1.127 40.775", "P 2.088 2.704 42.865", "In 0.000 4.241 42.847", "In 0.000 0.189 44.875", "P 2.088 1.727 44.858", "In 2.088 3.303 46.948", "P 0.000 4.770 47.055", "In 0.000 0.336 49.127", "P 2.088 1.811 49.046", "In 2.088 3.284 51.149", "P 0.000 4.759 51.199", "In 0.000 0.333 53.280", "P 2.088 1.810 53.248", "In 2.088 3.285 55.341", "P 0.000 4.761 55.363", "In 0.000 0.332 57.450", "P 2.088 1.809 57.433"]}, "run_times": ["r²SCAN relaxation of the perfect crystal, in the DFT code (2 atoms): 7 s on 8 vCPUs (AMD EPYC).", "a search of a boundary's structures on the learned potential PET-MAD (56 atoms): 46 s on 16 vCPUs (AMD EPYC).", "r²SCAN relaxation of a fault, with single points of it and of the perfect crystal, in the DFT code (56 atoms): 453 s on 16 vCPUs (AMD EPYC).", "HSE06 single points on r²SCAN's structures, in the DFT code (56 atoms): 1,504 s on 16 vCPUs (Intel Xeon).", "PBEsol search for the perfect crystal's volume, in the DFT code (2 atoms): 4 s on 8 vCPUs (AMD EPYC).", "PBEsol single points on r²SCAN's structures, in the DFT code (56 atoms): 396 s on 16 vCPUs (Intel Xeon).", "LDA search for the perfect crystal's volume, in the DFT code (2 atoms): 4 s on 8 vCPUs (AMD EPYC).", "LDA single points on r²SCAN's structures, in the DFT code (56 atoms): 84 s on 16 vCPUs (AMD EPYC).", "TASK single points on r²SCAN's structures, in the DFT code (56 atoms): 269 s on 16 vCPUs (AMD EPYC)."]}